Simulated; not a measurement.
{"formula": "Co2Ti3Nb(PO4)6", "space_group": "R3", "property": "effective masses", "method": {"name": "r²SCAN+U without spin–orbit coupling or phonons, as the bare bands' conductivity masses, averaged over each edge's carriers at 300 K", "program": "The DFT code and BoltzTraP2 26.3.1"}, "notes": ["A carrier's mass is the harmonic mean over directions.", "The distance to the next band is the least at one k-point, among the states within 0.1 eV of the edge.", "The moments are held in their order, which a real crystal may have lost at 300 K. Another order, even of nearly the same energy, can halve or double a heavy mass.", "Values are capped at 50 mₑ. A heavier mass is only rough, and the interpolation's noise can make it far too light.", "These masses can depend strongly on the U, and with the same U two codes differed by a quarter in one of our tests. Real carriers in such a crystal may hop as small polarons, which are left out.", "The remaining notes are on the crystal's structure and ground state.", "In our tests on oxides, the gap in r²SCAN with a U missed measured ones by 0.5 eV on average, and was about as often too wide as too narrow.", "r²SCAN+U can choose the wrong magnetic order, or give one to a crystal that really has none."], "caution": "Some of these results are doubtful; see the notes after them.", "structure": {"cell": {"a": 8.703, "c": 20.484}, "sites": [["Co", "3a", 0, 0, -0.0095], ["Co", "3a", 0, 0, 0.4941], ["Ti", "3a", 0, 0, 0.136], ["Ti", "3a", 0, 0, 0.3557], ["Ti", "3a", 0, 0, 0.6352], ["Nb", "3a", 0, 0, 0.8556], ["P", "9b", 0.0032, 0.2968, 0.7435], ["P", "9b", 0.007, 0.7155, 0.2449], ["O", "9b", -0.0091, 0.8104, 0.1846], ["O", "9b", 0.0132, 0.1957, 0.8043], ["O", "9b", 0.0063, 0.8075, 0.3069], ["O", "9b", 0.0213, 0.191, 0.4207], ["O", "9b", 0.0146, 0.8242, 0.9159], ["O", "9b", 0.1342, 0.4688, 0.3491], ["O", "9b", 0.167, 0.4848, 0.7396], ["O", "9b", 0.171, 0.6961, 0.235]], "relaxed_in": "r²SCAN+U (U = 2.3 eV on Co and 1.4 eV on Ti)", "starting_structure": "a calculated one from the Materials Project"}, "values": {"electron_mass_mₑ": "over 50", "electron_masses_by_direction_mₑ": {"in the ab plane": "over 50", "along c": "over 50"}, "electron_density_of_states_mass_mₑ": 17, "effective_density_of_conduction_states_at_300_K_per_cm3": 1.8e+21, "distance_to_the_next_conduction_band_of_its_spin_eV": 0.22, "hole_mass_mₑ": 33, "hole_masses_by_direction_mₑ": {"in the ab plane": "over 50", "along c": 13}, "hole_density_of_states_mass_mₑ": 12, "effective_density_of_valence_states_at_300_K_per_cm3": 1.1e+21, "distance_to_the_next_valence_band_of_its_spin_eV": 0.2}, "ground_state": {"method": "r²SCAN+U", "program": "dft", "energy_above_hull_meV_per_atom": 42, "magnetic_order": "antiferromagnetic", "kind_of_order_is_decided_in_this_method": false}, "notes_on_the_results": {"notes": ["Electrons: 310 mₑ in the ab plane and 550 along c, with a harmonic mean of 360. Their density-of-states mass, with all bands and valleys, is 17.1 mₑ. At the edge's own wavevector, the next band of its spin lies 0.23 eV higher. Among the states within 0.1 eV of the edge, that vertical distance falls to about 0.22 eV.", "Holes: 190 mₑ in the ab plane and 12.6 along c, with a harmonic mean of 33.3. Their density-of-states mass, with all bands and valleys, is 12.2 mₑ. At the edge's own wavevector, the next band of its spin lies 0.28 eV lower. Among the states within 0.1 eV of the edge, that vertical distance falls to about 0.20 eV.", "The gap of these bands, 0.79 eV, is well under HSE06's, 1.49, but HSE06 can overstate the gaps of such compounds, so either may be the nearer.", "The magnetic cell is twice as large as the crystal's primitive cell. That folds the bands, so the next band can be the same one, brought from another wavevector.", "The remaining notes are on the crystal's structure and ground state.", "The lowest calculated mixture of competing phases rests on the fitted energy of Co, with which that metal's compounds are usually off by 0.1 eV for each of its atoms, and seldom by over 0.3. Alloys and other metal-rich compounds of Co are left out in r²SCAN+U, and one of them might lower the mixture.", "The magnetic order is undecided, since the lowest states are too close to rank with confidence."], "on_the_method": {"known_error": "We have no test on magnets or on bands as narrow as its electrons' and holes', whose masses depend strongly on the functional and the U, and whose real carriers often hop as small polarons."}}, "run_times": {"this_property": ["r²SCAN+U single point with band energies, 4 runs (72 atoms, 64 k-points, spin-polarised): from 90 s (bands at 12 k-points) to 18 min (bands at 320 k-points) on 16 vCPUs (AMD EPYC), summing to 42 min.", "BoltzTraP2, band interpolation and Boltzmann transport (72 atoms, 26 bands, 56 irreducible k-points): 6 s on 4 vCPUs (AMD EPYC).", "Together these used 11 vCPU-hours."]}}